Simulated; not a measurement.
{"formula": "Si3N4", "space_group": "P6_3/m", "property": "point defect", "of": {"defect": "C on N's site", "site": ["N", "2c", "1/3", "2/3", 0.25]}, "method": {"name": "HSE06 supercell at one k-point, with the atoms relaxed from where r²SCAN left them after a search in PBEsol, and corrected for its size, with r²SCAN's changes of energy in a larger supercell of 168 atoms", "program": "VASP 6.6.1, with our DFT code for the band gap and the permittivities, and pydefect 0.10.1 for the correction", "known_error": "Only two deep acceptors' levels were checked, which were 0.06 and 0.13 eV deeper than measured; those tests had no larger supercell and no relaxation in the hybrid."}, "notes": ["Only the nearest neighbours are listed, so longer bonds may be left out. An element's sites are numbered in the order in which the structure lists them.", "The remaining notes are on the crystal's structure and ground state.", "The gap in r²SCAN is typically 20 to 30% too narrow, by our tests."], "caution": "Some of these results are doubtful; see the notes after them.", "structure": {"cell": {"a": 7.606, "c": 2.906}, "sites": [["Si", "6h", 0.1755, 0.4061, 0.25], ["N", "2c", "1/3", "2/3", 0.25], ["N", "6h", 0.3303, 0.2991, 0.25]], "relaxed_in": "r²SCAN", "starting_structure": "a measured one from the Crystallography Open Database"}, "values": {"host_band_gap_eV": 5.77, "stable_charges": [1, 0, -1], "transition_levels": [{"charges": "+1/0", "above_valence_band_eV": 1.12, "below_conduction_band_eV": 4.65}, {"charges": "0/-1", "above_valence_band_eV": 2.51, "below_conduction_band_eV": 3.26}], "capture_of_a_carrier": {"charge_before": 0, "captures": "electron", "zero_phonon_line_eV": 3.26, "relaxation_energy_eV": 0.92, "mean_phonon_energy_meV": 94, "huang_rhys_factor": 9.8, "classical_barrier_to_nonradiative_capture_eV": 1.48, "emission_peak_if_radiative_eV": 2.34, "emission_width_at_300_K_eV": 0.71}}, "ground_state": {"method": "r²SCAN", "program": "our DFT code", "energy_above_hull_meV_per_atom": 0, "magnetic_order": "none"}, "notes_on_the_results": {"notes": ["Charges from +1 to −1 were calculated, in a supercell of 84 atoms whose images lie 9.6 Å apart. There, at one mean-value k-point, away from Γ, VASP relaxed 21 defect structures with PBEsol, and then, with r²SCAN, the best at each charge that the defect held. A relaxation stops, often at its first step in the second functional, once it is predicted to gain under 4 meV more in the first or 8 meV in the second, and that gain is counted. One that runs out of steps may have up to 50 meV left. The size correction (after Kumagai and Oba) uses a static permittivity of 7.7. Each of two sites of N had its own search through the charges. The numbers here are for the site N1, on which the defect costs least in r²SCAN, to within 0.05 eV, at a charge of 0.", "VASP then relaxed the perfect cell and three of the defect's structures in HSE06, on the same lattice. The perfect cell's atoms hardly moved. The valence-band top is the perfect cell's highest level, moved by r²SCAN's step from its k-point to the true top, and the gap of 5.8 eV is HSE06's by our DFT code.", "With r²SCAN, VASP also relaxed the states that are stable or nearly so in a larger supercell, of 168 atoms whose images lie 13.2 Å apart, and corrected them likewise. That changed their energies by +0.09 eV at +1, +0.01 eV at 0 and +0.01 eV at −1. HSE06 wasn't run in that cell, and its energies at those charges are given the same changes.", "As the Fermi level rises through the gap, the defect's charge goes from +1 to 0, then −1. (+1/0) lies 1.12 eV above the valence-band top and 4.65 eV below the conduction-band bottom. (0/−1) lies 2.51 eV above the valence-band top and 3.26 eV below the conduction-band bottom.", "Counting from the valence-band top, the study from r²SCAN's energies, in the same gap, has (+1/0) at 0.94 eV; (0/−1) at 2.64 eV.", "At a charge of −1, it has 3 Si at 1.74 Å, where N had 3 Si at 1.73 Å. At a charge of 0, with one unpaired electron and 67% of the atoms' spin on one C, it has 3 Si at 1.81 Å, where N had 3 Si at 1.73 Å. At a charge of +1, it has 1 N at 1.67 Å and 3 Si at 1.91 Å, where N had 3 Si at 1.73 Å, and lies 0.6 Å off the site.", "The defect's own relaxation in HSE06 gained 0.00 eV at +1, 0.01 eV at 0 and 0.00 eV at −1.", "At a charge of 0 the defect can capture an electron from the conduction-band bottom, which frees 3.26 eV. The atoms then move, by 1.0 amu^½ Å in mass-weighted distance, and give 0.92 eV to phonons, so the emission peaks at 2.34 eV. Of that relaxation, 0.25 eV is the correction for the cell's size, mostly for the ions' polarisation beyond it. The motion and its forces are only those within the cell. By the forces that set off that motion, the phonons' mean energy is 94 meV, and so the Huang–Rhys factor is 9.8. That makes the band 0.69 eV wide at half its height in the cold, and 0.71 eV at 300 K. The two states' parabolas cross 1.5 eV up, which is the classical barrier to capture without light. Any error in HSE06's gap passes into these energies. Stiff modes rule the phonons' mean energy, so the Huang–Rhys factor is a lower bound. In our one test, HSE06 put the emission of C in GaN 0.6 eV too low.", "The levels on the other site are only for information, and are from r²SCAN's energies in the first supercell, counted from HSE06's valence-band top. On N2 it costs 0.42 eV less in mid-gap, and has (+1/0) at 0.13 eV; (0/−1) at 2.14 eV.", "HSE06 often makes so wide a gap too narrow, by a few tenths of an eV or, in the widest, by over 2 eV, so levels may lie further from one edge or both than is given, and one just inside the true gap may be missed."]}, "run_times": {"this_property": ["Our DFT code, r²SCAN single point (14 atoms, 72 k-points): 5 s on 4 vCPUs (AMD EPYC).", "Our DFT code, HSE06 single point with band energies (14 atoms, 63 k-points, bands at 6 k-points): 34 s on 16 vCPUs (AMD EPYC).", "Our DFT code, r²SCAN single point with band energies (14 atoms, 160 k-points, bands at 4 k-points): 6 s on 4 vCPUs (AMD EPYC).", "Our DFT code, r²SCAN DFPT Γ-point phonons, permittivity and Born charges with their ground state (14 atoms, 72 k-points, 72-point k-mesh for the density and further k-points of its own for the field's response): 18 s on 16 vCPUs (AMD EPYC).", "pydefect, finite-size charge corrections, 26 runs: 2 to 3 s each on 4 vCPUs, summing to 53 s.", "Its runs, timed or not, include those on the perfect crystal, and the semilocal search for the defect's structures."]}}